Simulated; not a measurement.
{"formula": "Ba7Zr(BO3)6", "space_group": "R-3", "property": "point defect", "of": {"defect": "Si on B's site"}, "method": {"name": "HSE06 supercell at one k-point, with the atoms held where r²SCAN left them after a search in PBEsol, and corrected for its size", "program": "VASP 6.6.1, with our DFT code for the band gap and the permittivities, and pydefect 0.10.1 for the correction"}, "notes": ["Charges from +1 to −1 were calculated, in a supercell of 64 atoms whose images lie 10.0 Å apart. There, at one mean-value k-point, away from Γ, VASP relaxed ten defect structures with PBEsol, and then, with r²SCAN, the best at each charge that the defect held. A relaxation stops, often at its first step in the second functional, once it is predicted to gain under 4 meV more in the first or 8 meV in the second, and that gain is counted. One that runs out of steps may have up to 50 meV left. The size correction (after Kumagai and Oba) uses a static permittivity of 12.1 to 12.5 by axis.", "Only the nearest neighbours are listed, so longer bonds may be left out.", "The remaining notes are on the crystal's structure and ground state.", "The gap in r²SCAN is typically 20 to 30% too narrow, by our tests."], "caution": "Some of these results are doubtful; see the notes after them.", "structure": {"cell": {"a": 13.146, "c": 9.697}, "sites": [["Ba", "3a", 0, 0, 0], ["Ba", "18f", 0.0396, 0.4667, 0.309], ["Zr", "3b", 0, 0, 0.5], ["B", "18f", 0.0583, 0.1952, 0.248], ["O", "18f", -0.0032, 0.7459, 0.7961], ["O", "18f", 0.0382, 0.1495, 0.3839], ["O", "18f", 0.0443, 0.8656, 0.1677]], "relaxed_in": "r²SCAN", "starting_structure": "a guess, made by putting other elements into another crystal's structure, and relaxing or resizing it with learned potentials"}, "values": {"host_band_gap_eV": 5.74, "stable_charges": null, "transition_levels": [{"charges": "+1/-1", "above_valence_band_eV": null, "below_conduction_band_eV": null}]}, "ground_state": {"method": "r²SCAN", "program": "our DFT code", "energy_above_hull_meV_per_atom": 0, "magnetic_order": "none"}, "notes_on_the_results": {"notes": ["VASP then ran HSE06 on three of the defect's structures and on the perfect cell, with the atoms held. Those are the states that were stable in r²SCAN or might become so, and the hybrid hasn't tested any other charge. The valence-band top is the perfect cell's highest level, moved by r²SCAN's step from its k-point to the true top, and the gap of 5.7 eV is HSE06's by our DFT code.", "The study in r²SCAN has these doubts. At a charge of −1, but for the move of the conduction-band bottom to HSE06's, electrons are bound hardly more deeply than in the perfect crystal, if at all, and may lie on the host. So that charge isn't counted. Whether a charge more negative than +1 is stable isn't known, since that turns on an energy that this method can't give. The hybrid ran only on its structures, so a level beside a charge of −1 isn't settled here either.", "As the Fermi level rises through the gap, the defect's charge seems to go from +1 to −1. (+1/−1) isn't settled, and came out 4.41 eV above the valence-band top and 1.33 eV below the conduction-band bottom. It takes more than one electron at once (negative U), and there the charge 0 lies 0.58 eV higher.", "Counting from the valence-band top, the study from r²SCAN's energies, in the same gap, has (+1/−1) at 4.39 eV. Not all of that study's levels are settled.", "At a charge of +1, it has 4 O at 1.60 to 1.72 Å, where B had 3 O at 1.37 to 1.42 Å, and lies 0.6 Å off the site, and 2 O atoms have moved 0.8 to 0.9 Å towards the defect's site. At a charge of −1, it has 3 O at 1.65 to 1.70 Å, where B had 3 O at 1.37 to 1.42 Å, and lies 0.5 Å off the site.", "HSE06 often makes so wide a gap too narrow, by a few tenths of an eV or, in the widest, by over 2 eV, so levels may lie further from one edge or both than is given, and one just inside the true gap may be missed."], "on_the_method": {"known_error": "Twenty donors' levels were 0.13 eV from measured ones on average, but the eight deeper than 0.1 eV were 0.3 off and the worst 1.2."}}, "run_times": {"this_property": ["Our DFT code, r²SCAN single point (32 atoms, 3×3×3 k-mesh): 19 s on 4 vCPUs (Intel Xeon).", "Our DFT code, HSE06 single point with band energies (32 atoms, 3×3×3 k-mesh, bands at 1 k-point): 2.6 min on 16 vCPUs (AMD EPYC).", "Our DFT code, r²SCAN single point with band energies (32 atoms, 54 k-points, bands at 4 k-points): 10 s on 16 vCPUs (AMD EPYC).", "Our DFT code, r²SCAN DFPT Γ-point phonons, permittivity and Born charges with their ground state (32 atoms, 3×3×3 k-mesh, further k-points of its own for the field's response): 58 s on 16 vCPUs (AMD EPYC).", "pydefect, finite-size charge corrections, 12 runs: 2 to 3 s each on 4 vCPUs, summing to 30 s.", "Its runs, timed or not, include those on the perfect crystal, and the semilocal search for the defect's structures."]}}